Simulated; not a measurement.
{"material": "amorphous Y₀.₈Ga₀.₂O₀.₉₁N₀.₃₉ on 4H-SiC", "family": "amorphous insulators on GaN and silicon carbide", "design": {"channel": "4H-SiC", "host": "Y", "guest": "Ga", "share": 0.2, "nitrogen": 0.3}, "what": "one cell of amorphous Y₀.₈Ga₀.₂O₀.₉₁N₀.₃₉", "formula": "Ga9Y37N18O42", "method": "Quenched from the melt with the learned potential PET-MAD, which also gave the vibrations, and relaxed with its cell in r²SCAN (our DFT code). The gap with vibrations is from one snapshot, so its difference from the gap at rest is noisy. A gap is at Γ. It passes over one filled level for every 20 anions, and up to as many empty ones that are spread over fewer than ten atoms. The optical permittivity is from r²SCAN in VASP.", "check_against_measurements": {"summary": "Barriers for holes were compared with 18 photoemission values from three groups, mostly of simple oxides on GaN. A change of insulator within one group's values was 0.63 eV off, against 1.03 eV for predicting no change, but among the metal oxides alone it was hardly better than predicting no change. Barriers for electrons failed the same check (1.6 eV off, no better than no change), and oxynitrides, the interface's own dipole and the other properties are unchecked.", "properties": {"barrier for holes": {"bar": "missed, with an error in a change of 0.63 eV, where 0.5 was allowed and predicting no change gives 1.03", "least_change_taken_as_resolved": "0.65 eV"}}, "failed": {"barrier for electrons": "an error in a change of 1.63 eV, against a bar of 0.50 and 1.60 for predicting no change"}}, "known_limit": "Against 12 measured cases on GaN and SiC, ten of this method's conduction edges were within about 0.8 eV, as often high as low. MgO's was about 3 eV too low, and that of an oxide of Al and Ti 1.5 eV too high. So a change in the barrier for electrons between insulators was no better than predicting none.", "caveats": ["By our own rule, a cell is partly crystallised if its cations' strongest Bragg peak is over half a perfect crystal's. Glassy ones have 0.15 to 0.4 of it, and some lie between.", "The hybrid's gaps of these glasses can miss those of real films by about 2 eV either way. Silica's is 9.9 eV against a measured 8.9 (Afanas'ev and Stesmans, 2000), and MgO's barriers on GaN are 2.3 eV for holes and 0.1 for electrons, against a measured 1.2 and 2.8 (Supardan and colleagues, 2019)."], "quench_ps": 14.1, "partly_crystallised": false, "density_g_cm3": 5.027, "optical_permittivity_zz": 4.509, "gap_ev": {"r2scan": 2.878, "hse06": 3.644, "dielectric_dependent_pbe0": 4.146, "dielectric_dependent_pbe0_with_vibrations": 3.95}, "cations": {"Ga": {"anions_around": 3.778, "median_bond_angstrom": 1.908}, "Y": {"anions_around": 5.865, "median_bond_angstrom": 2.292}}, "largest_force_left_ev_angstrom": 0.046, "structure_from_learned_potential": {"lattice_angstrom": [[11.711, 0.0, 0.0], [0.0, 11.711, 0.0], [0.0, 0.0, 11.711]], "sites_fractional": [["O", 0.2215, 0.9728, 0.9506], ["Y", 0.6081, 0.1383, 0.9008], ["Y", 0.8529, 0.878, 0.619], ["O", 0.5393, 0.6256, 0.1538], ["Ga", 0.6479, 0.1173, 0.5931], ["Ga", 0.8732, 0.1058, 0.1319], ["Ga", 0.3751, 0.9363, 0.97], ["Y", 0.3877, 0.1489, 0.1457], ["Y", 0.7056, 0.9785, 0.3676], ["Y", 0.6061, 0.944, 0.0994], ["O", 0.9835, 0.61, 0.313], ["O", 0.5116, 0.5677, 0.4308], ["O", 0.1783, 0.701, 0.1052], ["Y", 0.0108, 0.9935, 0.3464], ["O", 0.2017, 0.8162, 0.7081], ["O", 0.8577, 0.5945, 0.9356], ["O", 0.0357, 0.8264, 0.9189], ["Y", 0.912, 0.4504, 0.2326], ["O", 0.7586, 0.7981, 0.7795], ["O", 0.5419, 0.2977, 0.8096], ["O", 0.5188, 0.8698, 0.3904], ["N", 0.0981, 0.1444, 0.4273], ["O", 0.1488, 0.8543, 0.3076], ["Y", 0.8908, 0.1589, 0.8019], ["Y", 0.8537, 0.7456, 0.2698], ["N", 0.2703, 0.3363, 0.8283], ["O", 0.9093, 0.695, 0.6198], ["O", 0.3585, 0.7017, 0.2703], ["N", 0.4846, 0.1336, 0.5492], ["N", 0.6925, 0.4219, 0.0507], ["N", 0.6847, 0.9664, 0.5584], ["O", 0.6897, 0.8419, 0.2375], ["Y", 0.797, 0.6155, 0.7547], ["Y", 0.87, 0.3979, 0.9725], ["Y", 0.6702, 0.446, 0.4391], ["Y", 0.2843, 0.1171, 0.5085], ["O", 0.1548, 0.6473, 0.477], ["N", 0.7565, 0.056, 0.0255], ["O", 0.712, 0.2467, 0.5219], ["Y", 0.8476, 0.8774, 0.9405], ["O", 0.0185, 0.3641, 0.344], ["Y", 0.5748, 0.7992, 0.8383], ["Y", 0.4293, 0.4801, 0.2624], ["O", 0.253, 0.4716, 0.3248], ["N", 0.2164, 0.2394, 0.1271], ["O", 0.5858, 0.1068, 0.2733], ["O", 0.8719, 0.417, 0.5314], ["Y", 0.3482, 0.8868, 0.3038], ["Ga", 0.1909, 0.4666, 0.765], ["O", 0.6774, 0.8049, 0.0002], ["Y", 0.0374, 0.6435, 0.9831], ["Y", 0.523, 0.5801, 0.6383], ["Ga", 0.5036, 0.1907, 0.3898], ["N", 0.3979, 0.9537, 0.1325], ["O", 0.846, 0.0993, 0.3038], ["Y", 0.5744, 0.7041, 0.3163], ["Y", 0.168, 0.6505, 0.2863], ["O", 0.9143, 0.9782, 0.7865], ["Y", 0.182, 0.2836, 0.3174], ["N", 0.0928, 0.4579, 0.6348], ["N", 0.5154, 0.9798, 0.9047], ["Y", 0.6796, 0.271, 0.1755], ["Y", 0.3029, 0.6922, 0.7843], ["O", 0.3894, 0.7751, 0.9261], ["N", 0.0517, 0.1874, 0.908], ["N", 0.0266, 0.9478, 0.5675], ["Y", 0.9763, 0.5719, 0.5064], ["Y", 0.1079, 0.9498, 0.7937], ["O", 0.7396, 0.6014, 0.3262], ["O", 0.532, 0.3964, 0.5944], ["Ga", 0.1038, 0.1536, 0.0562], ["O", 0.0239, 0.4705, 0.073], ["O", 0.7091, 0.1545, 0.7406], ["Y", 0.891, 0.2504, 0.4317], ["Ga", 0.1743, 0.2122, 0.8077], ["Y", 0.3665, 0.6643, 0.0744], ["Ga", 0.0621, 0.1031, 0.5823], ["Y", 0.2098, 0.404, 0.0113], ["Y", 0.6898, 0.3462, 0.691], ["N", 0.8573, 0.3711, 0.7867], ["O", 0.8669, 0.873, 0.3999], ["N", 0.0225, 0.0437, 0.1417], ["Y", 0.4932, 0.9171, 0.5637], ["Y", 0.249, 0.485, 0.5178], ["O", 0.3134, 0.9305, 0.4897], ["N", 0.1858, 0.5732, 0.8838], ["Y", 0.4054, 0.2976, 0.6746], ["N", 0.1931, 0.1125, 0.686], ["N", 0.5916, 0.5935, 0.8528], ["O", 0.2935, 0.3081, 0.514], ["O", 0.9341, 0.7863, 0.1084], ["Ga", 0.9602, 0.3735, 0.6636], ["Y", 0.6829, 0.6146, 0.025], ["O", 0.4725, 0.7642, 0.6753], ["O", 0.7775, 0.3532, 0.3162], ["O", 0.7001, 0.5376, 0.6172], ["Y", 0.1113, 0.8816, 0.0873], ["O", 0.3376, 0.5321, 0.6766], ["O", 0.8694, 0.267, 0.1163], ["Y", 0.5187, 0.4103, 0.9599], ["Y", 0.1629, 0.8274, 0.5317], ["O", 0.5278, 0.2304, 0.0507], ["O", 0.3528, 0.1567, 0.3294], ["O", 0.9496, 0.2093, 0.6272], ["O", 0.5361, 0.3345, 0.3208], ["N", 0.3721, 0.4723, 0.077]]}, "structure_after_r2scan": {"lattice_angstrom": [[11.581, -0.079, 0.077], [-0.079, 11.916, 0.158], [0.077, 0.158, 11.592]], "sites_fractional": [["O", 0.2222, 0.9737, 0.9462], ["Y", 0.6049, 0.1378, 0.8997], ["Y", 0.8531, 0.8773, 0.6184], ["O", 0.5369, 0.6265, 0.1545], ["Ga", 0.6464, 0.113, 0.5961], ["Ga", 0.8692, 0.1008, 0.1282], ["Ga", 0.3759, 0.9365, 0.9662], ["Y", 0.3875, 0.1482, 0.1496], ["Y", 0.7003, 0.9781, 0.369], ["Y", 0.6082, 0.9387, 0.0938], ["O", 0.9822, 0.6157, 0.3205], ["O", 0.5078, 0.5637, 0.4257], ["O", 0.1793, 0.7027, 0.1036], ["Y", 0.0083, 0.9985, 0.3468], ["O", 0.209, 0.8185, 0.7019], ["O", 0.8594, 0.5946, 0.9368], ["O", 0.0403, 0.8231, 0.9167], ["Y", 0.9102, 0.4647, 0.2373], ["O", 0.7645, 0.794, 0.7792], ["O", 0.5463, 0.2968, 0.8074], ["O", 0.516, 0.8677, 0.3945], ["N", 0.0911, 0.15, 0.4274], ["O", 0.1459, 0.8535, 0.3075], ["Y", 0.8872, 0.1531, 0.8176], ["Y", 0.8534, 0.7498, 0.2746], ["N", 0.2756, 0.3356, 0.8278], ["O", 0.918, 0.6975, 0.6177], ["O", 0.3592, 0.7091, 0.2686], ["N", 0.4812, 0.1325, 0.5549], ["N", 0.6912, 0.4232, 0.0542], ["N", 0.6796, 0.9645, 0.5633], ["O", 0.6891, 0.8445, 0.2386], ["Y", 0.7984, 0.6134, 0.755], ["Y", 0.8736, 0.3968, 0.9753], ["Y", 0.6673, 0.4504, 0.4361], ["Y", 0.28, 0.1163, 0.5105], ["O", 0.1595, 0.6447, 0.4792], ["N", 0.7597, 0.0499, 0.0139], ["O", 0.7084, 0.2398, 0.5157], ["Y", 0.8513, 0.8706, 0.9393], ["O", 0.0188, 0.3717, 0.3441], ["Y", 0.5777, 0.7983, 0.8349], ["Y", 0.4344, 0.4771, 0.2567], ["O", 0.2553, 0.4767, 0.322], ["N", 0.2168, 0.2397, 0.1316], ["O", 0.5848, 0.1101, 0.2787], ["O", 0.869, 0.4116, 0.536], ["Y", 0.3464, 0.8876, 0.3039], ["Ga", 0.1967, 0.4648, 0.7636], ["O", 0.6752, 0.8004, 0.9995], ["Y", 0.0409, 0.6429, 0.9826], ["Y", 0.5272, 0.5777, 0.6458], ["Ga", 0.505, 0.1925, 0.395], ["N", 0.3993, 0.9567, 0.1299], ["O", 0.8433, 0.0991, 0.3035], ["Y", 0.5675, 0.7057, 0.3164], ["Y", 0.1703, 0.6509, 0.2873], ["O", 0.9198, 0.9802, 0.7893], ["Y", 0.1825, 0.2895, 0.3213], ["N", 0.0953, 0.4534, 0.6352], ["N", 0.5173, 0.9771, 0.8946], ["Y", 0.6792, 0.272, 0.1796], ["Y", 0.3035, 0.6922, 0.7808], ["O", 0.3885, 0.7759, 0.9236], ["N", 0.0474, 0.2091, 0.9164], ["N", 0.0289, 0.9515, 0.5676], ["Y", 0.9794, 0.5678, 0.5125], ["Y", 0.114, 0.9466, 0.787], ["O", 0.7374, 0.6018, 0.3147], ["O", 0.5351, 0.3981, 0.5936], ["Ga", 0.1001, 0.1586, 0.0614], ["O", 0.0239, 0.4727, 0.0782], ["O", 0.7103, 0.1536, 0.7404], ["Y", 0.8902, 0.253, 0.4302], ["Ga", 0.1716, 0.216, 0.8107], ["Y", 0.3668, 0.6619, 0.0717], ["Ga", 0.0553, 0.1064, 0.5857], ["Y", 0.2094, 0.4022, 0.0111], ["Y", 0.6977, 0.3409, 0.6821], ["N", 0.8548, 0.371, 0.7907], ["O", 0.8639, 0.876, 0.4039], ["N", 0.0199, 0.0393, 0.1386], ["Y", 0.4847, 0.9158, 0.5674], ["Y", 0.2575, 0.4853, 0.515], ["O", 0.3067, 0.9333, 0.4881], ["N", 0.184, 0.5698, 0.8807], ["Y", 0.4077, 0.2919, 0.6734], ["N", 0.188, 0.1169, 0.6904], ["N", 0.594, 0.5925, 0.8496], ["O", 0.2933, 0.3083, 0.5126], ["O", 0.9328, 0.7848, 0.1088], ["Ga", 0.9622, 0.3668, 0.6679], ["Y", 0.6839, 0.611, 0.0281], ["O", 0.4749, 0.759, 0.674], ["O", 0.7784, 0.3573, 0.3153], ["O", 0.7053, 0.5439, 0.6105], ["Y", 0.1121, 0.8808, 0.0864], ["O", 0.3382, 0.5344, 0.6767], ["O", 0.8616, 0.2576, 0.1089], ["Y", 0.521, 0.4082, 0.9556], ["Y", 0.1541, 0.8242, 0.5277], ["O", 0.5295, 0.2278, 0.0502], ["O", 0.3529, 0.161, 0.333], ["O", 0.9438, 0.2075, 0.6341], ["O", 0.537, 0.3351, 0.3215], ["N", 0.3739, 0.4723, 0.0722]]}, "run_times": ["r²SCAN and HSE06 on the channel's crystal in our DFT code (8 atoms): 8 s on 16 vCPUs (Intel Xeon).", "melt, quench and vibrations of the glass with PET-MAD, 6 runs (106 atoms): 1,852 to 4,318 s each on 4 vCPUs (AMD EPYC).", "r²SCAN relaxation of the glass in our DFT code, 6 runs (106 atoms): 170 to 486 s each on 16 vCPUs (Intel Xeon).", "levels of the glass in our DFT code, once with HSE06 and twice with dielectric-dependent PBE0, 6 runs (106 atoms): 339 to 698 s each on 16 vCPUs (Intel Xeon).", "melt and quench of the insulator on the channel with PET-MAD, 10 runs (282 atoms): 1,241 to 2,093 s each on 16 vCPUs (AMD EPYC).", "r²SCAN relaxation of the stack in our DFT code, 10 runs (378 atoms): 230 to 674 s each on 16 vCPUs (Intel Xeon)."]}